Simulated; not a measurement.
{"material": "amorphous Hf₆₇Y₁₉Zr₁₄ oxynitride with 47% N", "nominal_atomic_percent": {"Hf": 26.35, "N": 28.51, "O": 32.15, "Y": 7.47, "Zr": 5.51}, "how_its_cells_were_made": "The learned potential PET-MAD-S 1.6 cooled 6 melts of about 101 atoms (starting temperature 4400 to 4500 K) at 97 to 300 K/ps, with its pressure corrected to DFT's, to 45% of their starting temperature, and then to 300 K in a few ps. VASP, in r²SCAN+rVV10 without spin, then relaxed each glass's atoms and volume at 0 K. Springs kept the hot anions from pairing. So fast a quench leaves more disorder than a real glass has, and the composition may really crystallise or unmix.", "cell": "Number 6 of 6. One cell's values scatter about the glass's.", "atoms_in_the_cell": {"Hf": 27, "N": 29, "O": 33, "Y": 7, "Zr": 6}, "structure": {"method": "A learned potential's quench, last relaxed in r²SCAN+rVV10 by our DFT code.", "cubic_cell_side_angstrom": 11.185, "positions_angstrom": {"Hf": [[1.17, 10.76, 0.04], [2.32, 1.11, 2.71], [7.13, 6.17, 1.18], [4.49, 9.83, 1.97], [11.17, 10.66, 8.34], [7.43, 1.02, 1.81], [3.77, 7.32, 8.01], [10.27, 2.18, 0.77], [1.2, 4.78, 1.13], [2.68, 5.22, 6.07], [1.62, 7.89, 3.11], [4.71, 3.87, 1.13], [8.5, 6.29, 5.01], [3.99, 9.67, 5.05], [8.64, 0.0, 9.65], [6.49, 8.7, 6.82], [9.88, 4.95, 10.04], [4.33, 0.79, 10.84], [4.02, 7.2, 0.42], [4.29, 3.32, 8.42], [10.12, 10.81, 2.83], [0.75, 10.98, 5.4], [2.34, 2.26, 6.24], [6.05, 0.8, 7.6], [3.14, 10.91, 8.18], [9.47, 8.18, 7.55], [8.73, 10.84, 6.04]], "N": [[7.46, 1.56, 8.9], [7.63, 10.03, 7.88], [4.02, 0.12, 3.64], [10.11, 0.43, 4.7], [5.69, 7.74, 8.59], [8.18, 10.4, 2.47], [2.44, 6.7, 4.67], [10.48, 3.66, 8.32], [4.06, 1.51, 7.24], [4.92, 2.72, 10.39], [3.31, 8.0, 2.11], [10.08, 9.2, 9.2], [0.37, 0.61, 1.68], [1.42, 0.65, 7.2], [10.86, 0.78, 10.11], [4.19, 5.32, 7.64], [8.04, 8.94, 5.31], [1.88, 9.48, 4.55], [5.0, 10.94, 9.22], [0.42, 3.52, 10.85], [10.39, 6.94, 5.86], [5.38, 8.88, 3.66], [1.58, 6.49, 7.37], [8.23, 6.86, 2.96], [3.41, 2.71, 2.25], [1.45, 1.58, 4.51], [10.82, 9.56, 6.56], [8.34, 1.35, 0.12], [6.02, 7.75, 0.69]], "O": [[6.2, 2.63, 2.26], [1.64, 9.87, 9.3], [8.75, 6.45, 0.02], [2.51, 0.99, 9.89], [0.58, 6.33, 2.35], [8.97, 3.8, 0.23], [7.87, 7.01, 7.01], [10.23, 6.48, 8.58], [5.37, 5.44, 2.29], [0.14, 3.49, 2.28], [9.64, 0.72, 7.6], [7.74, 9.86, 10.75], [6.58, 5.69, 5.25], [10.83, 8.94, 2.97], [2.25, 3.39, 8.02], [6.3, 4.74, 11.18], [5.68, 0.06, 1.05], [4.74, 7.78, 6.02], [2.95, 7.25, 9.85], [2.93, 11.08, 1.1], [6.09, 3.25, 7.53], [9.31, 4.37, 5.6], [0.6, 8.89, 0.44], [4.18, 9.26, 11.11], [1.01, 4.03, 5.78], [7.37, 1.16, 5.97], [3.71, 3.6, 5.28], [9.2, 1.84, 2.6], [3.16, 5.2, 0.65], [0.18, 6.09, 11.06], [8.02, 4.43, 8.95], [5.23, 10.38, 6.44], [2.86, 9.14, 7.1]], "Y": [[10.65, 2.77, 4.16], [0.77, 7.72, 9.68], [4.84, 6.64, 4.04], [6.44, 5.49, 7.58], [4.93, 2.24, 3.99], [10.16, 7.49, 1.35], [8.56, 2.78, 7.36]], "Zr": [[7.27, 3.04, 10.34], [0.74, 2.48, 9.2], [1.07, 7.96, 6.02], [7.42, 8.8, 3.39], [10.92, 5.23, 6.96], [6.05, 9.14, 10.12]]}}, "density": {"method": "The volume that VASP's r²SCAN+rVV10 gave after the learned potential's quench.", "known_error": "It was 4% from the measured density (root mean square) in 45 oxide glasses and dense films.", "g_per_cm3": 8.22}, "thermal_conductivity": {"method": "Calculated by the harmonic theory of Allen and Feldman, in r²SCAN+rVV10 without spin, by our plane-wave PAW DFT code. That relaxed the cell's atoms again at its volume, to 0.003 eV/Å, and found its force constants by perturbation theory, at 500 eV and Γ. They were interpolated to 4×4×4 wavevectors, with the long-ranged forces of the Born charges. A mode's diffusivity sums its couplings to the others by the heat flux, and we gave that sum's delta function a Gaussian's standard deviation of 1.1 meV, which is four spacings of the lower half of the modes. The modes have Bose–Einstein statistics, and the structure is frozen at every temperature. Anharmonicity, the long free paths of sound waves, any electrons' heat and a film's interfaces are left out.", "known_error": "It usually reads low, and it failed its check on films. For about 55 bulk oxide glasses at room temperature, it gave a median 0.8 of the measured value, and 0.65 to 1.1 for eight in ten. About a quarter of those were measured as diffusivities, which we multiplied by our own heat capacities. For 19 oxide and nitride films the median was 0.8 too, but that range was 0.5 to 1.6, and it predicted the changes between one laboratory's films no better than assuming none. In–Zn and In–Ga–Zn oxides read 0.45 to 0.75, and no oxide of Hf or Zr could be checked. Other temperatures are nearly unchecked, and the cold values can be much lower still, as Si₃N₄'s was at 100 K.", "cautions": ["Some of these results are doubtful; see the notes after them."], "at_300_k_w_per_m_k": 0.785, "along_x_y_and_z_at_300_k_w_per_m_k": [0.778, 0.848, 0.728], "by_temperature_w_per_m_k": {"100 K": 0.397, "150 K": 0.541, "200 K": 0.649, "250 K": 0.728, "300 K": 0.785, "400 K": 0.855, "500 K": 0.894, "600 K": 0.917}, "notes_on_the_results": {"cautions": ["In this cell, the Bragg reflections are near or over our limit for a glass, so there may be some crystalline order.", "In this cell, some interpolated modes away from Γ are imaginary, and are left out."]}}, "dielectric_response": {"method": "Perturbation theory in r²SCAN+rVV10 by our DFT code, on a shifted 2×2×2 mesh, with the ions' part from the harmonic modes at Γ. One soft mode can dominate that part in a cell.", "known_error": "These weren't themselves checked against measurements. In 356 oxide cells both constants were a median 2% above those of a method in VASP, whose static constant erred by about 25% against measured oxides. That one was 1.6 to 1.8 times too high for five of nine films with much La or Zr, and only 0.4 to 0.6 of the four highest measured constants, those of Nb₂O₅, SrTa₂O₆, LaLuO₃ and a bismuth borate.", "electronic_dielectric_constant": 5.64, "static_dielectric_constant": 24.0, "mean_born_charges_e": {"Hf": 4.68, "N": -3.22, "O": -2.67, "Y": 3.93, "Zr": 4.59}}, "notes_on_the_results": {"remarks": ["1 of the 6 melts showed Bragg peaks at first, and ended amorphous only when cooled again, faster."]}, "run_times": ["r²SCAN+rVV10 relaxation, perturbation theory with a field and Allen–Feldman sums in our DFT code (102 atoms): 1,015 s on 16 vCPUs (AMD EPYC)."]}